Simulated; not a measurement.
{"material": "amorphous Si₆₅N₂₄H₁₁ at 2.355 g/cm³", "family": "covalent amorphous films", "design": {"base": "Si", "second": "N", "second_percent": 24, "third": "H", "third_percent": 11, "fourth": null, "fourth_percent": 0, "packing": 94}, "nominal_atomic_percent": {"H": 11.0, "N": 24.0, "Si": 65.0}, "method": "Learned potentials (NEPs) cooled 6 melts of about 108 atoms (starting temperature 3000 to 3400 K) at 7 to 29 K/ps, at the design's density. Of several coolings of each, the amorphous one of lowest energy was annealed by the learned potential PET-MAD. The amorphous ones were 6 from NEP89. r²SCAN+rVV10 then relaxed each glass's atoms at 0 K. Springs hindered gas molecules from forming while it was hot, and where there is Si they also hinder any O from bonding to C or H. The density is an input. So fast a quench leaves far more dangling bonds than a real film has, and the composition may really crystallise or unmix. VASP then calculated the cells in r²SCAN+rVV10 at one k-point, without spin. A cell counts as relaxed if no force is over 0.15 eV/Å. A learned potential proposes how the ions follow a strain or a field, and directions in which it slides are pinned. That can leave one cell's modulus a fifth too high. The moduli are Voigt's averages, an upper bound. Neighbours are counted within 0.4 Å of the sum of their covalent radii but not across four-membered rings, and their means are over the atoms other than hydrogen. The mean bond length averages each kind of bond's median, and leaves out bonds to hydrogen. The formation energy is from the elements' crystals and molecules, whose runs had their own cutoff and k-meshes, with no correction. The electrons' responses are plain r²SCAN's. The spectrum is of independent electrons on a finer mesh, with the empty bands raised by HSE06's shift. The index is at 633 nm, from ε∞ in a finite field, with that spectrum's dispersion. A defect's absorption can pull a cell's index below √ε∞.", "check_against_measurements": {"summary": "Against measurements on deposited films, at their measured densities, this method's mean error, and its root-mean-square error in a change, were: Young's modulus 15% high and 31% (9 cases, and 4 with no value); index 31% high and 76% (10 cases, and 7 with no value); dielectric constant κ 4% low and 23% (13 cases, and 1 with no value). Over amorphous materials of all sorts, they were 1% high and 2% for 50 bond lengths, and 1% high and 13% for 53 coordination numbers. The index did no better than predicting no change. No formation energy or thermal conductivity was compared.", "properties": {"Young's modulus": {"bar": "missed, with an error in a change of 31%, against a bar of 22% and 143% for predicting no change", "least_change_taken_as_resolved": "37%"}, "dielectric constant κ": {"bar": "missed, with an error in a change of 23%, against a bar of 15% and 40% for predicting no change", "least_change_taken_as_resolved": "27%"}, "mean bond length": {"bar": "missed, with an error in a change of 2.7% among films, against a bar of 2% and 22% for predicting no change", "least_change_taken_as_resolved": "4%"}, "mean coordination number": {"bar": "missed, with an error in a change of 13% (15% among films), against a bar of 10% and 69% for predicting no change", "least_change_taken_as_resolved": "17%"}}, "failed": {"refractive index": "an error in a change of 76%, against a bar of 3.5% and 18% for predicting no change"}}, "density_g_per_cm3": {"mean": 2.355, "standard_error": 0.0, "cells": 6}, "youngs_modulus_gpa": {"mean": 122.26, "standard_error": 2.161, "cells": 6}, "mean_coordination": {"mean": 3.715, "standard_error": 0.01, "cells": 6}, "mean_bond_length_angstrom": {"mean": 2.094, "standard_error": 0.002, "cells": 6}, "formation_energy_ev_per_atom": {"mean": -0.261, "standard_error": 0.009, "cells": 6}, "pressure_gpa": {"mean": -1.225, "standard_error": 0.367, "cells": 6}, "reuss_lower_bound_on_youngs_modulus_gpa": 118.179, "neighbours": {"H": {"N": {"number": 0.083, "median_distance_angstrom": 1.019}, "Si": {"number": 0.931, "median_distance_angstrom": 1.489}}, "N": {"H": {"number": 0.038, "median_distance_angstrom": 1.019}, "Si": {"number": 2.981, "median_distance_angstrom": 1.753}}, "Si": {"H": {"number": 0.158, "median_distance_angstrom": 1.489}, "N": {"number": 1.099, "median_distance_angstrom": 1.753}, "Si": {"number": 2.714, "median_distance_angstrom": 2.371}}}, "notes_on_the_results": {"remarks": ["Cell 1 gave no response to a field. Its gap in r²SCAN is under 0.25 eV, which is too narrow for a finite field.", "Cell 2 gave no response to a field. Its ε∞ was very uneven or far too large, as a level in the gap can make it, and is left out.", "Cell 3 gave no response to a field. Its gap in r²SCAN is under 0.25 eV, which is too narrow for a finite field.", "Cell 4 gave no response to a field. Its gap in r²SCAN is under 0.25 eV, which is too narrow for a finite field.", "HSE06's highest filled and lowest empty levels at Γ, which may be a defect's, lie 0.31, 0.57, 0.18, 0.16 eV apart in the cells. It puts the six levels on each side of the gap 0.39 eV further apart, on average, than r²SCAN does."]}, "run_times": ["melt and quenches on learned NEPs in LAMMPS, and an anneal on PET-MAD-S 1.6, 6 runs (108 to 109 atoms): 5,968 to 6,188 s each on 4 vCPUs (AMD EPYC).", "r²SCAN+rVV10 relaxation in VASP, 6 runs (108 to 109 atoms): 316 to 1,201 s each on 16 vCPUs (AMD EPYC, Intel Xeon).", "r²SCAN response to a field in VASP, with no result, 3 runs: 60 to 137 s each on 16 vCPUs (AMD EPYC, Intel Xeon).", "r²SCAN+rVV10 elastic constants in VASP, 6 runs (108 to 109 atoms): 808 to 2,076 s each on 16 vCPUs (AMD EPYC, Intel Xeon).", "HSE06 levels in VASP, 4 runs (108 to 109 atoms): 119 to 816 s each on 16 vCPUs (AMD EPYC, Intel Xeon).", "r²SCAN optical spectrum in VASP, 4 runs (108 to 109 atoms): 570 to 617 s each on 16 vCPUs (AMD EPYC, Intel Xeon).", "r²SCAN response to a field in VASP (109 atoms): 3,581 s on 16 vCPUs (AMD EPYC).", "r²SCAN+rVV10 force constants in VASP (109 atoms): 905 s on 16 vCPUs (AMD EPYC)."]}